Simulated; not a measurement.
{"formula": "HfSiS", "space_group": "P4/nmm", "property": "electric field gradients and quadrupole couplings", "method": {"name": "r²SCAN", "program": "dft", "known_error": "In our tests on 74 crystals, 83 quadrupole couplings of various elements lay typically 10% from the measured ones, and within 25% four times in five, though small ones can be far off."}, "notes": ["The gradients are for atoms at rest. Vzz is the tensor's principal value of largest size. A coupling is the size of eQVzz/h, for the isotope's tabulated quadrupole moment Q (Stone, IAEA, INDC(NDS)-0833, 2021).", "Spin–orbit coupling is left out, which can move the gradients at and beside Hf. In our tests it moved some heavy elements' by next to nothing, and Bi's in Bi₂Se₃ by over half."], "caution": "Some of these results are doubtful; see the notes after them.", "values": {"sites": {"Hf": {"Vzz_1e21_V_per_m2": -2.37, "asymmetry": 0.0, "isotope": "177Hf", "quadrupole_coupling_size_MHz": 193, "highest_NQR_line_MHz": 41.5}, "Si": {"Vzz_1e21_V_per_m2": -4.52, "asymmetry": 0.0}, "S": {"Vzz_1e21_V_per_m2": -1.97, "asymmetry": 0.0, "Vzz_axis": "along c (towards a neighbouring Hf)", "isotope": "33S", "quadrupole_coupling_size_MHz": 3.31, "highest_NQR_line_MHz": 1.65}}}, "structure": {"origin_choice": 2, "cell": {"a": 3.524, "c": 8.035}, "sites": [["Hf", "2c", 0.25, 0.25, 0.2673], ["Si", "2a", 0.75, 0.25, 0], ["S", "2c", 0.25, 0.25, 0.6214]], "relaxed_in": "r²SCAN", "starting_structure": "a measured one from the Crystallography Open Database"}, "ground_state": {"method": "r²SCAN", "program": "dft", "energy_above_hull_meV_per_atom": 0, "magnetic_order": "none"}, "notes_on_the_results": {"notes": ["By Löwdin's projections, S's p orbital along the axis of Vzz holds 1.57 electrons, and the two across it 1.52 each on average. These counts move charge from anions to cations, so they compare only between sites with like neighbours, and to about 0.03 electron. So small an imbalance says little about the gradient.", "At Hf and Si, a coarser mesh of k-points may change the gradient by up to a quarter, or by 0.04 × 10²¹ V/m² where it is small."]}, "run_times": {"this_property": ["r²SCAN single point with electric field gradients (6 atoms, 3,920 k-points): 8 s on 16 vCPUs (AMD EPYC).", "r²SCAN single point with electric field gradients (6 atoms, 1,960 k-points): 12 s on 4 vCPUs (AMD EPYC).", "r²SCAN single point (6 atoms, 864 k-points): 12 s on 4 vCPUs (AMD EPYC).", "Together these used 3.7 vCPU-minutes."]}}